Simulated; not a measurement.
{"formula": "La2MnPt3Ge4", "space_group": "P-4m2", "property": "magnetic ground state among collinear orders", "method": {"name": "r²SCAN", "program": "dft", "known_error": "On metals of V to Ni other than oxides and halides in our tests, it told rightly whether a magnet has a net moment or is an antiferromagnet in 82 of 96, made strong magnets' net moments 14% too large on average, and gave moments to 13 of 22 that have no magnetic order. Its competing phases and elements may have used any of our builds. Put on one zero, their energies agreed within 0.13 meV per atom in nine of ten, but about one magnetic run in fifty ended in another state."}, "notes": ["The moments are spins alone, and a site's is that within a sphere whose radius is about 0.4 of its atom's shortest bond.", "A label such as Pt1 counts that element's sites, in the structure's order.", "The values with spin–orbit coupling rest on a further run, with no atom moved and the spins started along c. All the others leave it out.", "Plain r²SCAN's moments in the antiferromagnetic metals that we tested were about right where the measured ones are large, but 1 to 2 μB too high where those are about 2 μB or less. Plain r²SCAN also gives moments, small or large, to many metals that have no magnetic order."], "caution": "Some of these results are doubtful; see the notes after them.", "structure": {"cell": {"a": 4.342, "c": 10.373}, "sites": [["La", "2g", 0, 0.5, 0.2552], ["Mn", "1a", 0, 0, 0], ["Pt", "1b", 0.5, 0.5, 0], ["Pt", "2g", 0, 0.5, 0.6213], ["Ge", "1c", 0.5, 0.5, 0.5], ["Ge", "1d", 0, 0, 0.5], ["Ge", "2g", 0, 0.5, 0.8646]], "relaxed_in": "r²SCAN", "starting_structure": "a calculated one from the Alexandria database"}, "values": {"magnetic_order": "antiferromagnetic", "kind_of_order_is_decided_in_this_method": true, "net_moment_μB_per_formula_unit": 0.0, "site_moments_μB": {"Mn": [3.88, -3.88], "Pt1": [0.07, -0.07], "Ge3": [0.07, -0.07]}, "with_spin_orbit": {"sizes_of_spin_moments_μB": {"Mn": 3.88}}, "without_it_on_the_same_k_points": {"sizes_of_spin_moments_μB": {"Mn": 3.89}}, "list_of_orders": [{"order": "the ground state's order (spins opposed in none of the Mn–Mn pairs at 4.34 Å and all at 10.37 Å)", "energy_meV_per_magnetic_atom": -17.5}, {"order": "spins opposed in half of the Mn–Mn pairs at 4.34 Å and all at 10.37 Å", "energy_meV_per_magnetic_atom": -10.0}, {"order": "spins opposed in half of the Mn–Mn pairs at 4.34 Å and none at 10.37 Å", "energy_meV_per_magnetic_atom": -9.3}, {"order": "parallel spins", "energy_meV_per_magnetic_atom": 0}, {"order": "spins opposed in all of the Mn–Mn pairs at 4.34 Å and none at 10.37 Å", "energy_meV_per_magnetic_atom": 56}]}, "ground_state": {"method": "r²SCAN", "program": "dft", "energy_above_hull_meV_per_atom": 0}, "notes_on_the_results": {"notes": ["By their coarse meshes of k-points, the list's energies can be several meV off.", "Spins are parallel out to 9.71 Å, and opposed in all of the Mn–Mn pairs at 10.37 Å and in all at 11.25 Å. The spins form alternating (001) layers, 10.4 Å apart.", "This is the lowest state found from six collinear starts. The list's distances and energies, per Mn, are from rougher runs with fewer k-points, on the structure relaxed from parallel spins. With the full k-points, and relaxed only where that promised a gain, this state lies 17.4 meV per Mn below parallel spins. Relaxing this order promised next to no gain, so its structure is the one to which the parallel start relaxed. The list leaves out further states, from +63 up.", "By our own fit to the orders' energies, the couplings compete. So a non-collinear order, which this search leaves out, may be lower."]}}